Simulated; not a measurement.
{"formula": "Na(H3PO4)(HSO4)", "space_group": "P2_1", "property": "effective masses", "method": {"name": "r²SCAN+rVV10 without spin–orbit coupling or phonons, as the bare bands' conductivity masses, averaged over each edge's carriers at 300 K", "program": "The DFT code and BoltzTraP2 26.3.1", "known_error": "We have no test on bands as narrow as its holes', whose masses depend strongly on the functional, and whose real carriers often hop as small polarons, while in our tests the electrons' masses of 12 semiconductors were 8% off HSE06's."}, "notes": ["The layers lie in the ab plane.", "A carrier's mass is the harmonic mean over directions.", "The distance to the next band is the least at one k-point, among the states within 0.1 eV of the edge.", "A density-of-states mass gives the effective density of states at 300 K, and can lie under the conductivity mass where a band isn't parabolic.", "Values are capped at 50 mₑ. A heavier mass is only rough, and the interpolation's noise can make it far too light.", "Coordinates of k are in the reciprocal axes of the conventional cell.", "The remaining notes are on the crystal's structure and ground state.", "The gap in r²SCAN+rVV10 is typically 20 to 30% too narrow, by our tests."], "values": {"electron_mass_mₑ": 0.53, "electron_masses_by_direction_mₑ": {"along b": 0.51, "at 25° from [10−1]": 0.53, "along [101]": 0.56}, "electron_mass_within_layers_mₑ": 0.52, "electron_density_of_states_mass_mₑ": 0.53, "effective_density_of_conduction_states_at_300_K_per_cm3": 9.6e+18, "conduction_bottom_at": "Γ", "distance_to_the_next_conduction_band_eV": 1.83, "hole_mass_mₑ": 19, "hole_masses_by_direction_mₑ": {"along a": 8.2, "along b": 30, "normal to the ab plane": "over 50"}, "hole_mass_within_layers_mₑ": 13, "hole_density_of_states_mass_mₑ": 17, "effective_density_of_valence_states_at_300_K_per_cm3": 1.7e+21, "valence_top_at": "zone-boundary point k = (0, 0, 0.5)", "distance_to_the_next_valence_band_eV": 0.0}, "structure": {"cell": {"a": 5.416, "b": 6.71, "c": 8.483, "beta": 96.43}, "sites": [["Na", "2a", 0.0133, 0, 0.4461], ["H", "2a", 0.0884, 0.6398, 0.927], ["H", "2a", 0.1552, 0.5504, 0.2476], ["H", "2a", 0.4325, 0.0427, 0.868], ["H", "2a", 0.4556, 0.516, 0.7761], ["P", "2a", 0.1235, 0.251, 0.8803], ["S", "2a", 0.4588, 0.2676, 0.3613], ["O", "2a", 0.0105, 0.6374, 0.2664], ["O", "2a", 0.0466, 0.7643, 0.9853], ["O", "2a", 0.1799, 0.4596, 0.8286], ["O", "2a", 0.2862, 0.2766, 0.4802], ["O", "2a", 0.2798, 0.7684, 0.5791], ["O", "2a", 0.3622, 0.1361, 0.9429], ["O", "2a", 0.3999, 0.0609, 0.2801], ["O", "2a", 0.3999, 0.4234, 0.2396]], "relaxed_in": "r²SCAN+rVV10", "starting_structure": "a calculated one from the Materials Project"}, "ground_state": {"method": "r²SCAN+rVV10", "program": "dft", "energy_above_hull_meV_per_atom": 0, "magnetic_order": "none"}, "notes_on_the_results": {"notes": ["The valence band comes within 0.02 eV of its top at Γ too.", "Holes, whose edge lies at the zone-boundary point k = (0, 0, 0.5): 8.24 mₑ along a, 30.4 along b and 200 normal to the ab plane, with a harmonic mean of 18.8. Within the layers the mass runs from 8.24 mₑ along a to 30.4 along b, with a harmonic mean of 13.0. Their band comes within 0.02 eV of that edge at Γ, where the gap counts as direct. Their density-of-states mass, with all bands and valleys, is 16.5 mₑ. At the edge's own wavevector, the next band lies 0.06 eV lower. Among the states within 0.1 eV of the edge, that vertical distance falls to zero."]}, "run_times": {"this_property": ["r²SCAN+rVV10 single point with band energies, 5 runs (30 atoms, 36 k-points): from 16 s (bands at 58 k-points) to 41 s (bands at 320 k-points) on 16 vCPUs (AMD EPYC), summing to 2.5 min.", "BoltzTraP2, band interpolation and Boltzmann transport (30 atoms, 7 bands, 344 irreducible k-points): 6 s on 4 vCPUs (AMD EPYC).", "Together these used 41 vCPU-minutes."]}}